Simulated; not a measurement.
{"step": "HI* → H* + I*", "covered_by": "CO*, 10 in the cell, or 9.8 a nm²", "face": "Ru(0001)", "about": "Part of a network of reactions for the thermal atomic layer deposition of Ru on itself. The slab was cut from the crystal at rev-vdW-DF2's lattice (a = 2.711, c = 4.276 Å), and is 6.4 Å thick, with its lowest 50% of atoms held. In rev-vdW-DF2's tests of this slab with Cl, CO and an adatom, a finer k-mesh than the energies' moved an energy of adsorption by up to 0.01 eV (0.5%), a wider cell (where the site was the same) by 0.01 eV (0.6%), and more held layers by 0.07 eV (3.3%), where the percentages are of those energies' mean size.", "method": "Plane-wave PAW DFT in our DFT code. rev-vdW-DF2 made the structures and vibrations, from starts that learned potentials proposed, and r²SCAN+rVV10, optB88-vdW and RPBE are single points on those structures. optB88-vdW is close kin to rev-vdW-DF2, so their agreement shows little. RPBE has no dispersion, so it binds large fragments too weakly, to the slab and to each other. A star marks what is adsorbed. Energies are electronic, with no zero-point energy unless they say so. PET-MAD ran with D3 dispersion. The slab is Ru64, with its lowest 32 atoms held, in a cell of 1.02 nm² by 22.5 Å, with a dipole correction. Its k-mesh is 2×2 shifted for structures and 3×3 shifted for energies, which are extrapolated from a Gaussian smearing of 0.2 eV. Each energy had a search for lower electronic states. rev-vdW-DF2's also tested for a magnet, and the other methods have spin only where it found one. In a bond or a structure the slab's atoms are marked (s) and the layer's (l), and z is from the slab's highest atom under the layer alone. Atoms count as bonded within 1.22 times the sum of their covalent radii plus 0.1 Å, and hollows of different stacking aren't told apart. Wavenumbers are with the slab held still, so by the reduced mass the stretch of a bond to one of its atoms is too low, by up to about half where that atom is much the lighter. The layer is held still too, so the stretch of a heavy atom's bond to one of its light atoms can be several times too low. The layer's copies are spectators, and whatever the equation names is added to them. Every structure has that same count, which stay whole on the slab but are arranged anew, and its energy is taken against the layer alone, as its own search arranged it, which needn't be the lowest way. What is added can squeeze the spectators into the rest of a small cell, which can cost more than on a wide face at this coverage. Only a metal atom that is added, bare or in a complex, may bond to spectators, and not if one of its ligands is their like. Any other bond to one counts as another species, and so as another step. Whether such a layer would form, or last at a process's temperature, isn't tested here. Each reactant and product is at its lowest found, in a cell of its own with the whole layer.", "the_layer_alone_in_rev-vdW-DF2": {"copies_by_their_bonds": {"C to 3 Ru": 7, "C to 1 Ru": 3}}, "search": "The learned potential PET-MAD began 18 scans and 40 guesses with the bonds half made, tried tops in 112 further arrangements of the spectators, and refined the lowest. DFT tried 1 of its lowest paths, and a lower one may exist. Moves between sites, of the spectators too, are taken to be faster than the step.", "known_errors": ["Against 15 barriers of small molecules on Ru, Rh, Ir and NiAl, derived from measurements (three are those of functionals that match molecular beams, one of them RPBE), the mean absolute error was 0.41 eV (46% of the mean size) in rev-vdW-DF2, 0.50 (55%) in r²SCAN+rVV10, 0.35 (39%) in optB88-vdW and 0.16 (18%) in RPBE. On average rev-vdW-DF2 put the 7 from the gas 0.56 eV (77%) too low, the 5 splittings on the surface 0.29 eV (31%) too low and the 3 recombinations 0.28 eV (22%) too high. In rev-vdW-DF2, 29 differences between them of over 0.2 eV (0.87 on average) were 58% off, and 86% had the right sign. So rev-vdW-DF2 missed our pass mark (0.2 eV and 25%, with differences under 50% off and 85% right in sign). RPBE met it. Trends between faces are barely tested. No measured case had a halogen, a precursor or a large ligand, or was on Mo or a silicide.", "That check is of clean faces. Among spectators only two values were checked, water's binding among O on Ru and CO's barrier to burning among O on Rh (with 0.44 of a layer, against the measured 0.5), and the mean absolute error was 0.18 eV (20% of the mean size) in rev-vdW-DF2, 0.33 (37%) in r²SCAN+rVV10, 0.18 (21%) in optB88-vdW and 0.27 (30%) in RPBE. These are too few for a pass.", "A lower arrangement may exist. A fragment that is no step's reactant has seldom had such a start.", "Of 161 random states and tops on covered faces, a search twice as long from another seed found one lower by over 0.1 eV for 29 (18%), by 1.12 eV at most, and only a higher one for 25. It found one for 1 of the 2 that had none.", "In 14 random cases with no spin in the narrower cells, VASP's r²SCAN+rVV10 gave the saddles' heights over their two ends within 0.008 eV of this program's on average (1.0% of their mean size), and 0.04 eV at worst."], "outcome": "The top is a saddle that was converged on DFT's forces, with a negative curvature along its mode. DFT relaxations from its two sides gave the structures before and after it. Those could stop at 0.05 eV/Å, so either may be a shelf and no true minimum. The saddle's mode hardly changes the reacting I–H distance, so it's mainly another motion, such as a turn, a slide or an approach to the slab.", "top_above_the_reactants_eV": {"covered": {"rev-vdW-DF2": 0.04, "r²SCAN+rVV10": 0.05, "optB88-vdW": 0.05, "RPBE": 0.09, "range": "0.05 eV, of values near zero (0.01 eV without RPBE)"}}, "top_above_the_free_molecule_eV": {"covered": {"rev-vdW-DF2": -0.59, "r²SCAN+rVV10": -0.74, "optB88-vdW": -0.53, "RPBE": 0.63, "range": "1.37 eV, 220% of their mean size (0.21 eV without RPBE)", "signs": "differ, but only by RPBE's"}}, "top_above_the_products_eV": {"covered": {"rev-vdW-DF2": 1.72, "r²SCAN+rVV10": 1.87, "optB88-vdW": 1.72, "RPBE": 1.62, "range": "0.25 eV, 14% of their mean size (0.15 eV without RPBE)"}}, "reaction_energy_eV": {"covered": {"rev-vdW-DF2": -1.69, "r²SCAN+rVV10": -1.83, "optB88-vdW": -1.67, "RPBE": -1.53, "range": "0.30 eV, 18% of their mean size (0.16 eV without RPBE)", "signs": "agree"}, "clean": {"rev-vdW-DF2": -2.42, "r²SCAN+rVV10": -2.64, "optB88-vdW": -2.32, "RPBE": -2.24}}, "rates": {"about": "By transition-state theory, at kT/h over the highest in free energy of the top and the two sides, with no tunnelling, diffusion or count of equivalent paths. Where two fragments meet, a constant is per site, and is to be multiplied by both coverages. The adsorbate's atoms vibrate harmonically on a rigid slab, with imaginary modes and those under 50 cm⁻¹ raised to that, which understates the entropy of what is loosely bound. They leave out the layer's own vibrations and the entropy of its arrangements.", "°C": [200, 300, 400], "forward": {"rev-vdW-DF2_zero_point_change_to_the_top_eV": -0.04, "rev-vdW-DF2_prefactor_over_the_top_at_300_°C_per_s": "5.1e+12", "log10_rate_constant_per_s": {"rev-vdW-DF2": [12.7, 12.7, 12.8], "r²SCAN+rVV10": [12.6, 12.6, 12.7], "optB88-vdW": [12.5, 12.6, 12.6], "RPBE": [12.1, 12.3, 12.4], "range": [0.6, 0.4, 0.4], "range_without_RPBE": [0.2, 0.1, 0.2]}}, "backward": {"rev-vdW-DF2_zero_point_change_to_the_top_eV": -0.05, "rev-vdW-DF2_prefactor_over_the_top_at_300_°C_per_s": "2.4e+13", "log10_rate_constant_per_s": {"rev-vdW-DF2": [-4.5, -1.3, 0.9], "r²SCAN+rVV10": [-6.1, -2.6, -0.2], "optB88-vdW": [-4.5, -1.3, 0.9], "RPBE": [-3.4, -0.4, 1.7], "range": [2.7, 2.2, 1.9], "range_without_RPBE": [1.6, 1.3, 1.1]}}, "from_the_gas": {"about": "Of an ideal gas that is trapped at every collision, and then either leaves or takes this step, on 15 sites a nm². It assumes a free way to where the path begins, which may be a ready hole in the layer, so the real chance may be orders of magnitude lower.", "collisions_per_site_and_s_at_10_Pa": [7100.0, 6500.0, 6000.0], "log10_chance_per_collision_if_the_way_in_is_free": {"rev-vdW-DF2": [0.0, 0.0, 0.0], "r²SCAN+rVV10": [0.0, 0.0, 0.0], "optB88-vdW": [0.0, 0.0, 0.0], "RPBE": [-9.5, -8.2, -7.3], "range": [9.5, 8.2, 7.3], "range_without_RPBE": [0.0, 0.0, 0.0]}}}, "in_rev-vdW-DF2": {"apart": {"HI*": "I to 3 Ru", "H*": "H to 3 Ru", "I*": "I to 3 Ru"}, "along_the_path": {"before": {"eV_against_the_top_on_the_structures_mesh": -0.03, "parting_I1–H2_Å": 1.69, "bonded": "I to 3 Ru"}, "top": {"eV_against_the_top_on_the_structures_mesh": 0.0, "parting_I1–H2_Å": 1.72, "bonded": "I to 2 Ru"}, "after": {"eV_against_the_top_on_the_structures_mesh": -1.31, "parting_I1–H2_Å": 3.07, "bonded": "I to 3 Ru; H to 1 Ru"}}, "at_the_top": {"bonds_to_the_slab_Å": {"I1–Ru(s)": [2.7, 2.71]}, "own_bonds_Å": {"I1–H2": 1.72}, "bader_charge_e": 0.33, "bader_charges_e": {"I1": 0.37, "H2": -0.04}, "work_function_eV": {"the_layer_alone": 6.91, "with_it": 6.41}, "wavenumbers_cm-1": "355i 59 99 116 406 1561", "to_the_nearest_spectators_Å": ["I1–O(l) 3.16", "I1–O(l) 3.16", "H2–C(l) 3.25"], "structure_Å": "I1 0.00 0.00 2.26; H2 -0.01 1.72 2.33; Ru(s) -1.33 0.03 -0.09; Ru(s) 1.34 0.03 -0.09; O(l) 3.00 0.92 2.67; O(l) -2.99 0.93 2.68; C(l) 2.39 3.77 1.56"}}, "notes": ["The clean face's top is no saddle.", "In RPBE the reactant lies above the free molecule at this structure, so barriers and rates from that state mean little there."], "doubts": ["The barrier to getting through the layer from the gas has no estimate here, and may be what limits this step.", "Some of these results are doubtful; see the notes after them."], "notes_on_the_results": {"doubts": ["In rev-vdW-DF2 2 of 3 starts of HI* on the clean face didn't stay as they were. The lowest of those became H* + I*, 2.30 eV below the given state, which may be short-lived."]}, "run_times": ["a search for a fragment's layers with the learned potential PET-MAD (104 atoms): 2,716 s on 16 vCPUs (AMD EPYC).", "anneals by molecular dynamics, and relaxations with a learned potential, and not DFT (84 atoms): 67 s on one shared H100.", "relaxations with a learned potential, and not DFT (84 atoms): 2 s on one shared H100.", "rev-vdW-DF2 relaxation of a slab in our DFT code, 4 runs (84 atoms): 60 to 220 s each on 16 vCPUs (AMD EPYC, Intel Xeon).", "rev-vdW-DF2 single point on a slab in our DFT code, with a search for lower electronic states, 3 runs (84 to 86 atoms): 22 to 336 s each on 16 vCPUs (AMD EPYC).", "a search for a fragment's poses with the learned potential PET-MAD (66 atoms): 152 s on 16 vCPUs (AMD EPYC).", "a search for a step's saddles with the learned potential PET-MAD, 2 runs (66 to 86 atoms): 590 to 1,684 s each on 16 vCPUs (AMD EPYC).", "a search for a fragment's poses among spectators with the learned potential PET-MAD (86 atoms): 502 s on 16 vCPUs (Intel Xeon).", "rev-vdW-DF2 search for a saddle and its ends in our DFT code, with the learned potential PET-MAD choosing the steps (86 atoms): 359 s on 16 vCPUs (AMD EPYC).", "r²SCAN+rVV10 single point on a slab in our DFT code, with a search for lower electronic states, 2 runs (84 to 86 atoms): 137 to 643 s each on 16 vCPUs (AMD EPYC, Intel Xeon).", "optB88-vdW single point on a slab in our DFT code, with a search for lower electronic states, 2 runs (84 to 86 atoms): 42 to 174 s each on 16 vCPUs (AMD EPYC, Intel Xeon).", "RPBE single point on a slab in our DFT code, with a search for lower electronic states, 2 runs (84 to 86 atoms): 32 to 65 s each on 16 vCPUs (AMD EPYC, Intel Xeon).", "rev-vdW-DF2 force constants of an adsorbate by finite differences in our DFT code (86 atoms): 179 s on 16 vCPUs (AMD EPYC)."]}